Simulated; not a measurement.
{"formula": "SiB6", "space_group": "Pm-3m", "property": "relaxed structure and ground state", "method": {"name": "LAK", "program": "VASP 6.6.1", "in_general": "The crystal is relaxed with density functional theory in VASP, a plane-wave PAW code, using LAK, a meta-GGA functional, with spin. DFT starts from a learned potential's guess (PET-MAD or PET-OMat) where that lies near the starting structure, and from the starting structure too where the guess goes far. A few collinear magnetic orders are tried wherever a moment survives, and the relaxation keeps the starting symmetry unless such an order lowers it. All this is at 0 K, for perfectly ordered crystals, without zero-point energy, spin–orbit coupling, a Hubbard U or long-range dispersion forces. VASP gives the energies, forces and stresses, and our own optimiser moves the atoms and the cell, with the stress corrected for the finite cutoff."}, "caution": "Some of these results are doubtful; see the notes after them.", "values": {"volume_Å3_per_atom": 10.19, "density_g_per_cm3": 2.16, "formation_energy_eV_per_atom": 0.579, "band_gap_eV": 0.21, "least_direct_gap_eV": 1.12, "magnetic_order": "none"}, "structure": {"cell": {"a": 4.148}, "sites": [["Si", "1a", 0, 0, 0], ["B", "6f", 0.2007, 0.5, 0.5]], "relaxed_in": "LAK", "starting_structure": "a calculated one from the Materials Project", "before_relaxation": {"space_group": "Pm-3m", "cell": {"a": 4.134}, "sites": [["Si", "1a", 0, 0, 0], ["B", "6f", 0.2, 0.5, 0.5]]}}, "notes_on_the_results": {"notes": ["Relaxed SiB₆: space group Pm-3m, 7 atoms in the primitive cell, 10.19 Å³ per atom, 2.16 g/cm³", "Neighbours: Si has 24 B at 3.05 Å. B has 5 B (1 at 1.66 and 4 at 1.76 Å).", "Formation energy: 0.579 eV per atom, from Si (space group Fd-3m) and α-rhombohedral B (space group R-3m).", "Magnetism: no moments survive from a start with parallel spins.", "Band gap (LAK): 0.21 eV, indirect, from X to M. The least direct gap is 1.12 eV, at X."], "on_the_method": {"caveats": ["This cubic structure comes from an early report, and calculations find it mechanically unstable. Real SiB₆ is a far larger, disordered orthorhombic crystal."]}}, "run_times": {"this_calculation": ["The learned potential PET-MAD, first guess at the structure, which DFT may not use (7 atoms): 17 s on 4 vCPUs (AMD EPYC).", "VASP, LAK single point (7 atoms, 5×5×5 k-mesh, spin-polarised, light settings): 22 s on 4 vCPUs (AMD EPYC).", "The learned potential PET-OMat, finite-difference Hessian to precondition DFT's relaxation, 2 runs (7 atoms): 9 to 13 s each on 4 vCPUs (AMD EPYC).", "VASP, LAK relaxation, 2 runs (7 atoms, 3 steps): 48 s (128 k-points) and 55 s (7×7×7 k-mesh) on 4 vCPUs (AMD EPYC).", "VASP, LAK single point with band energies (7 atoms, 7×7×7 k-mesh, bands at 109 k-points): 64 s on 4 vCPUs (Intel Xeon).", "Together these used 15 vCPU-minutes."]}}